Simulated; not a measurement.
{"formula": "Nb5Pt3", "space_group": "Cmmm", "property": "plasma frequency and Fermi velocity", "method": {"name": "r²SCAN", "program": "The DFT code and BoltzTraP2 26.3.1", "known_error": "In our tests on 28 metals, its plasma frequencies missed the measured ones by 13% in the median and were mostly too high, most of all in the magnets Fe and FeSn, at 1.7 and 2.6 times the measured."}, "notes": ["BoltzTraP2 interpolated the bands from 1768 irreducible k-points. The sums over the Fermi surface are at 300 K, without spin–orbit coupling. The plasma frequency is Drude's, unscreened. All electrons are taken to have one mean free path λ, which isn't calculated. Correlations that make electrons heavier are left out."], "values": {"plasma_frequency_eV": 4.27, "rms_fermi_velocity_1e5_m_per_s": 4.13, "resistivity_times_mean_free_path_1e-16_ohm_m2": 12.1, "lowest_plasma_frequency_eV": 3.44, "highest_plasma_frequency_eV": 4.72, "resistivity_times_mean_free_path_along_best_axis_1e-16_ohm_m2": 10.5, "resistivity_times_mean_free_path_along_worst_axis_1e-16_ohm_m2": 16.7}, "structure": {"cell": {"a": 7, "b": 8.813, "c": 4.359}, "sites": [["Nb", "2a", 0, 0, 0], ["Nb", "4e", 0.25, 0.25, 0], ["Nb", "4j", 0, 0.2832, 0.5], ["Pt", "2b", 0.5, 0, 0], ["Pt", "4h", 0.225, 0, 0.5]], "relaxed_in": "r²SCAN", "starting_structure": "a calculated one from the Alexandria database"}, "ground_state": {"method": "r²SCAN", "program": "dft", "energy_above_hull_meV_per_atom": 75, "magnetic_order": "none"}, "notes_on_the_results": {"notes": ["The plasma frequency is 4.72 eV along a, 4.54 along c and 3.44 along b, with a root mean square of 4.27. On their own k-mesh, these sums have 0.69 states per eV and atom at the Fermi level.", "The resistivity times λ is 10.5 × 10⁻¹⁶ Ω m² along a, 10.8 along c and 16.7 along b, with a harmonic mean of 12.1."]}, "run_times": {"this_property": ["r²SCAN single point with band energies (8 atoms, 336 k-points, bands at 105 k-points): 17 s on 4 vCPUs (AMD EPYC).", "r²SCAN single point with band energies, 7 runs (8 atoms, 336 k-points): from 10 s (bands at 275 k-points) to 18 s (bands at 657 k-points) on 16 vCPUs, summing to 94 s.", "BoltzTraP2, band interpolation and Boltzmann transport, 4 runs (8 atoms, 9 bands): from 4 s (105 irreducible k-points) to 17 s (1,768 irreducible k-points) on 4 vCPUs (AMD EPYC), summing to 32 s.", "Together these used 28 vCPU-minutes."]}}